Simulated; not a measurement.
{"formula": "RbCl", "space_group": "Fm-3m", "property": "an insulator's onset of absorption, refractive index and limiting solar efficiency", "method": {"name": "an absorption spectrum, starting from the crystal as relaxed in r²SCAN+rVV10", "program": "dft", "settings": {"gap": "own", "wavelength": 589, "thickness": 500}, "run_in": "r²SCAN+rVV10", "by_quantity": ["optical gap: r²SCAN+rVV10 with independent particles and r²SCAN+rVV10's gap, where absorption reaches 1 per μm", "birefringence: r²SCAN+rVV10 with independent particles and r²SCAN+rVV10's gap, at 589 nm; in size", "birefringence: r²SCAN+rVV10 with independent particles and r²SCAN+rVV10's gap, at long wavelengths; in size", "electronic permittivity: r²SCAN+rVV10 with independent particles and r²SCAN+rVV10's gap", "refractive index: r²SCAN+rVV10 with independent particles and r²SCAN+rVV10's gap, at 589 nm", "refractive index: r²SCAN+rVV10 with independent particles and r²SCAN+rVV10's gap, at long wavelengths"], "in_general": "Direct transitions are summed as independent particles, usually on r²SCAN's bands, and all are moved by one shift, to the chosen method's least direct gap. Excitons, local fields, phonons and spin–orbit coupling are left out. Abbe numbers are typically a quarter too high, and absorption near the edge is often only half the measured. The DFT code gives the shifted dielectric function and the gap's transitions, from few k-points, since it interpolates by k·p theory. Our own scripts work out the absorption, indices, Kane energy and a film's limiting efficiency under NREL's ASTM G173 spectrum."}, "values": {"photon_energy_at_which_absorption_reaches_1_per_μm_in_eV": 5.54, "height_of_the_onset_of_absorption_above_the_band_gap_in_eV": 0.01, "Kane_energy_of_the_transition_across_the_least_direct_gap_in_eV": 6.29, "spread_of_the_onset_of_absorption_between_polarisations_in_eV": 0, "absorption_coefficient_at_589_nm_in_per_μm": 0, "limiting_solar_efficiency_of_a_film_500_nm_thick_in_%": 0, "refractive_index_at_589_nm": 1.6, "refractive_index_at_589_nm_if_that_lies_below_the_direct_gap": 1.6, "long-wave_refractive_index_by_independent_particles": 1.58, "electronic_permittivity_by_independent_particles": 2.48, "birefringence_at_589_nm": 0, "birefringence_at_589_nm_if_that_lies_below_the_direct_gap": 0, "long-wave_birefringence_by_independent_particles": 0, "Abbe_number": 41.5}, "structure": {"cell": {"a": 6.547}, "sites": [["Rb", "4a", 0, 0, 0], ["Cl", "4b", 0.5, 0.5, 0.5]], "relaxed_in": "r²SCAN+rVV10", "starting_structure": "a measured one from the Crystallography Open Database"}, "notes_on_the_results": {"notes": ["Optical spectrum by independent particles, in the DFT code with r²SCAN+rVV10, without excitons, local fields, phonons or spin–orbit coupling. The least direct gap is the same as in r²SCAN+rVV10, 5.53 eV. That is also its band gap.", "The transition across r²SCAN+rVV10's least direct gap, at Γ, is allowed: its Kane energy 2|p|²/m is 6.29 eV, as a mean over polarisations. That is summed over the 3 transitions within about 0.03 eV of the lowest.", "Averaged over polarisations, absorption reaches 1 per μm (10⁴ cm⁻¹) at 5.54 eV, which is 0.01 eV above the band gap of 5.53 eV, and 10 per μm at 6.53 eV. At 589 nm (2.10 eV) there is none.", "Up to 13 eV, the mean ε₂ has peaks of 3.6 at 8.3 eV and 3.9 at 10.7 eV.", "With the ions held, the mean permittivity is 2.48 in the static limit, for a long-wave index of 1.58. At 589 nm the refractive index is 1.60. The index rises by 0.0144 from 656 to 486 nm, for an Abbe number of 41.5.", "So wide a gap takes little sunlight: a film 500 nm thick would have a limiting efficiency of 0.0%."]}, "run_times": {"this_calculation": ["r²SCAN+rVV10 single point with independent-particle optics, 2 runs (2 atoms, 6×6×6 k-mesh): 3 s (1 k-point for the optics, 9 empty bands) and 4 s (14 empty bands) on 4 vCPUs (Intel Xeon)."]}}